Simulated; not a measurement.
{"step": "SiCl4* → SiCl3* + Cl*", "covered_by": "Si*, 12 in the cell, or 8.8 a nm²", "face": "C54-TiSi₂(111)", "about": "Part of a network of reactions for the thermal atomic layer deposition of TiSi2 on itself. The slab was cut from the crystal at rev-vdW-DF2's lattice (a = 4.805, b = 8.267, c = 8.541 Å), and is 6.9 Å thick, with its lowest 42% of atoms held and Si outermost. In rev-vdW-DF2 it had the lowest surface energy of 26 endings of 9 low-index faces that aren't polar, each in its smallest cell, at chemical potentials midway between those of the film's equilibria with its two neighbouring solids. In rev-vdW-DF2's tests of this slab with Cl, CO and an adatom, a finer k-mesh than the energies' moved an energy of adsorption by up to 0.01 eV (1.1%), a wider cell (where the site was the same) by 0.006 eV (0.5%), and more held layers by 0.04 eV (3.5%), where the percentages are of those energies' mean size. The film is taken to be this form of the crystal, though it may grow in another, or be amorphous.", "method": "Plane-wave PAW DFT in our DFT code. rev-vdW-DF2 made the structures and vibrations, from starts that learned potentials proposed, and r²SCAN+rVV10, optB88-vdW and RPBE are single points on those structures. optB88-vdW is close kin to rev-vdW-DF2, so their agreement shows little. RPBE has no dispersion, so it binds large fragments too weakly, to the slab and to each other. A star marks what is adsorbed. Energies are electronic, with no zero-point energy unless they say so. PET-MAD ran with D3 dispersion. The slab is Ti24Si48, with its lowest 30 atoms held, in a cell of 1.36 nm² by 27.5 Å, with a dipole correction. Its k-mesh is 2×2 shifted for structures and 3×3 for energies, which are extrapolated from a Gaussian smearing of 0.2 eV. Each energy had a search for lower electronic states. rev-vdW-DF2's also tested for a magnet, and the other methods have spin only where it found one. In a bond or a structure the slab's atoms are marked (s) and the layer's (l), and z is from the slab's highest atom under the layer alone. Atoms count as bonded within 1.22 times the sum of their covalent radii plus 0.1 Å, and hollows of different stacking aren't told apart. Wavenumbers are with the slab held still, so by the reduced mass the stretch of a bond to one of its atoms is too low, by up to about half where that atom is much the lighter. The layer is held still too, so the stretch of a heavy atom's bond to one of its light atoms can be several times too low. The layer serves as the surface. Its atoms stay near their places in the lowest arrangement found in which all touch the slab, and none of the slab's moves by over about 1.8 Å. Each energy is taken against that layer alone. Whatever the equation names is added to the whole layer. Whether such a layer would form, or last at a process's temperature, isn't tested here. Each reactant and product is at its lowest found, in a cell of its own with the whole layer. But SiCl4* was sought by landing the free molecule, so a lower form may lie behind a barrier. A path may pass through such a form, and the values still count from the given one.", "the_layer_alone_in_rev-vdW-DF2": {"copies_by_their_bonds": {"Si to 4 Si and 2 Ti": 6, "Si to 2 Si and 1 Ti": 6}, "contacts_of_bonding_length_between_copies": {"Si–Si": 12}, "it_rebuilds_the_face": "It moves atoms of the slab by up to about 1.2 Å."}, "search": "The learned potential PET-MAD began 18 scans and 40 guesses with the bonds half made, and refined the lowest. DFT tried 1 of its lowest paths, and a lower one may exist. Moves between sites are taken to be faster than the step.", "known_errors": ["Against 15 barriers of small molecules on Ru, Rh, Ir and NiAl, derived from measurements (three are those of functionals that match molecular beams, one of them RPBE), the mean absolute error was 0.41 eV (46% of the mean size) in rev-vdW-DF2, 0.50 (55%) in r²SCAN+rVV10, 0.35 (39%) in optB88-vdW and 0.16 (18%) in RPBE. On average rev-vdW-DF2 put the 7 from the gas 0.56 eV (77%) too low, the 5 splittings on the surface 0.29 eV (31%) too low and the 3 recombinations 0.28 eV (22%) too high. In rev-vdW-DF2, 29 differences between them of over 0.2 eV (0.87 on average) were 58% off, and 86% had the right sign. So rev-vdW-DF2 missed our pass mark (0.2 eV and 25%, with differences under 50% off and 85% right in sign). RPBE met it. Trends between faces are barely tested. No measured case had a halogen, a precursor or a large ligand, or was on Mo or a silicide.", "That check is of clean faces. Among spectators only two values were checked, water's binding among O on Ru and CO's barrier to burning among O on Rh (with 0.44 of a layer, against the measured 0.5), and the mean absolute error was 0.18 eV (20% of the mean size) in rev-vdW-DF2, 0.33 (37%) in r²SCAN+rVV10, 0.18 (21%) in optB88-vdW and 0.27 (30%) in RPBE. These are too few for a pass.", "A lower arrangement may exist. A fragment that is no step's reactant has seldom had such a start.", "Of 161 random states and tops on covered faces, a search twice as long from another seed found one lower by over 0.1 eV for 29 (18%), by 1.12 eV at most, and only a higher one for 25. It found one for 1 of the 2 that had none.", "In 14 random cases with no spin in the narrower cells, VASP's r²SCAN+rVV10 gave the saddles' heights over their two ends within 0.008 eV of this program's on average (1.0% of their mean size), and 0.04 eV at worst."], "outcome": "The top is a saddle that was converged on DFT's forces, with a negative curvature along its mode. DFT relaxations from its two sides gave the structures before and after it. Those could stop at 0.05 eV/Å, so either may be a shelf and no true minimum. It's the highest point of a path of several stages, not all of which DFT followed. The reactants are still whole on both sides of this saddle, so it only changes how they're bound. ", "top_above_the_reactants_eV": {"covered": {"rev-vdW-DF2": 0.63, "r²SCAN+rVV10": 0.76, "optB88-vdW": 0.64, "RPBE": 1.01, "range": "0.38 eV, 50% of their mean size (0.13 eV without RPBE)"}, "clean": {"rev-vdW-DF2": 0.61, "r²SCAN+rVV10": 0.75, "optB88-vdW": 0.66, "RPBE": 0.91}}, "top_above_the_free_molecule_eV": {"covered": {"rev-vdW-DF2": 0.24, "r²SCAN+rVV10": 0.38, "optB88-vdW": 0.14, "RPBE": 1.25, "range": "1.11 eV, 221% of their mean size (0.24 eV without RPBE)", "signs": "agree"}, "clean": {"rev-vdW-DF2": 0.22, "r²SCAN+rVV10": 0.36, "optB88-vdW": 0.17, "RPBE": 1.13}}, "top_above_the_products_eV": {"covered": {"rev-vdW-DF2": 1.25, "r²SCAN+rVV10": 1.45, "optB88-vdW": 1.22, "RPBE": 1.48, "range": "0.26 eV, 19% of their mean size (0.23 eV without RPBE)"}, "clean": {"rev-vdW-DF2": 1.34, "r²SCAN+rVV10": 1.34, "optB88-vdW": 1.31, "RPBE": 1.14}}, "reaction_energy_eV": {"covered": {"rev-vdW-DF2": -0.62, "r²SCAN+rVV10": -0.69, "optB88-vdW": -0.58, "RPBE": -0.47, "range": "0.22 eV, 37% of their mean size (0.11 eV without RPBE)", "signs": "agree"}, "clean": {"rev-vdW-DF2": -0.74, "r²SCAN+rVV10": -0.6, "optB88-vdW": -0.65, "RPBE": -0.22}}, "rise_of_the_top_from_the_clean_face_eV": {"rev-vdW-DF2": 0.02, "r²SCAN+rVV10": 0.02, "optB88-vdW": -0.02, "RPBE": 0.12, "range": "0.14 eV, of values near zero (0.04 eV without RPBE)", "signs": "too near zero to tell"}, "rates": {"about": "By transition-state theory, at kT/h over the highest in free energy of the top and the two sides, with no tunnelling, diffusion or count of equivalent paths. Where two fragments meet, a constant is per site, and is to be multiplied by both coverages. The adsorbate's atoms vibrate harmonically on a rigid slab, with imaginary modes and those under 50 cm⁻¹ raised to that, which understates the entropy of what is loosely bound. They leave out the layer's own vibrations and the entropy of its arrangements.", "°C": [200, 300, 400], "forward": {"rev-vdW-DF2_zero_point_change_to_the_top_eV": -0.03, "rev-vdW-DF2_prefactor_over_the_top_at_300_°C_per_s": "9.9e+11", "log10_rate_constant_per_s": {"rev-vdW-DF2": [5.6, 6.7, 7.5], "r²SCAN+rVV10": [4.2, 5.6, 6.6], "optB88-vdW": [5.4, 6.6, 7.4], "RPBE": [1.6, 3.4, 4.7], "range": [4.0, 3.3, 2.8], "range_without_RPBE": [1.4, 1.1, 0.9]}}, "backward": {"rev-vdW-DF2_zero_point_change_to_the_top_eV": -0.01, "rev-vdW-DF2_prefactor_over_the_top_at_300_°C_per_s": "1.2e+12", "log10_rate_constant_per_s": {"rev-vdW-DF2": [-1.1, 1.2, 2.8], "r²SCAN+rVV10": [-3.2, -0.5, 1.4], "optB88-vdW": [-0.8, 1.4, 3.0], "RPBE": [-3.5, -0.8, 1.1], "range": [2.7, 2.2, 1.9], "range_without_RPBE": [2.4, 1.9, 1.6]}}, "from_the_gas": {"about": "Of an ideal gas that is trapped at every collision, and then either leaves or takes this step, on 15 sites a nm².", "collisions_per_site_and_s_at_10_Pa": [6200.0, 5600.0, 5200.0], "log10_chance_per_collision": {"rev-vdW-DF2": [-6.6, -6.0, -5.5], "r²SCAN+rVV10": [-8.0, -7.2, -6.5], "optB88-vdW": [-5.6, -5.1, -4.8], "RPBE": [-17.3, -14.8, -13.0], "range": [11.7, 9.7, 8.2], "range_without_RPBE": [2.4, 2.1, 1.7]}}}, "in_rev-vdW-DF2": {"apart": {"SiCl4*": "no bond to the slab", "Cl*": "Cl to 1 Si", "SiCl3*": "Si to 1 Si"}, "along_the_path": {"before": {"eV_against_the_top_on_the_structures_mesh": -0.59, "parting_Si2–Cl4_Å": 2.04, "bonded": "no bond to the slab"}, "top": {"eV_against_the_top_on_the_structures_mesh": 0.0, "parting_Si2–Cl4_Å": 2.24, "bonded": "Si to 1 Si"}, "after": {"eV_against_the_top_on_the_structures_mesh": -0.05, "parting_Si2–Cl4_Å": 2.28, "bonded": "Si to 1 Si"}}, "at_the_top": {"bonds_to_the_slab_Å": {"Si2–Si(l)": [2.44]}, "own_bonds_Å": {"Cl1–Si2": 2.22, "Si2–Cl3": 2.08, "Si2–Cl4": 2.24, "Si2–Cl5": 2.08}, "bader_charge_e": -0.47, "bader_charges_e": {"Cl1": -0.71, "Si2": 2.37, "Cl3": -0.72, "Cl4": -0.7, "Cl5": -0.71}, "work_function_eV": {"the_layer_alone": 5.03, "with_it": 5.9}, "wavenumbers_cm-1": "27i 20 24 35 84 86 121 156 194 203 227 280 361 474 533", "structure_Å": "Cl1 0.00 0.00 3.12; Si2 1.53 -1.56 3.46; Cl3 3.17 -0.47 4.12; Cl4 2.44 -3.57 3.04; Cl5 0.51 -2.32 5.11; Si(l) 1.82 -1.42 1.04"}}, "notes": ["SiCl4* is taken as it lands from the gas, with no full bond from its Si to the slab. A form with one may be much lower, and may be the one in which it lands on another face.", "The two faces' tops are bound in unlike ways, so their difference includes a change of path.", "In RPBE the reactant lies above the free molecule at this structure, so barriers and rates from that state mean little there."], "run_times": ["a search for a fragment's layers with the learned potential PET-MAD (102 atoms): 2,171 s on 16 vCPUs (AMD EPYC).", "anneals by molecular dynamics, and relaxations with a learned potential, and not DFT (84 atoms): 143 s on one shared H100.", "relaxations with a learned potential, and not DFT (84 atoms): 1 s on one shared H100.", "rev-vdW-DF2 relaxation of a slab in our DFT code, 2 runs (84 atoms): 62 to 68 s each on 16 vCPUs (AMD EPYC).", "rev-vdW-DF2 single point on a slab in our DFT code, with a search for lower electronic states, 4 runs (84 to 89 atoms): 19 to 839 s each on 16 vCPUs (AMD EPYC, Intel Xeon).", "a search for a fragment's poses with the learned potential PET-MAD (89 atoms): 384 s on 16 vCPUs (AMD EPYC).", "a search for a step's saddles with the learned potential PET-MAD (89 atoms): 1,463 s on 16 vCPUs (Intel Xeon).", "rev-vdW-DF2 search for a saddle and its ends in our DFT code, with the learned potential PET-MAD choosing the steps (89 atoms): 2,372 s on 16 vCPUs (AMD EPYC).", "r²SCAN+rVV10 single point on a slab in our DFT code, with a search for lower electronic states, 2 runs (84 to 89 atoms): 125 to 252 s each on 16 vCPUs (AMD EPYC, Intel Xeon).", "optB88-vdW single point on a slab in our DFT code, with a search for lower electronic states, 2 runs (84 to 89 atoms): 48 to 60 s each on 16 vCPUs (AMD EPYC).", "RPBE single point on a slab in our DFT code, with a search for lower electronic states, 2 runs (84 to 89 atoms): 29 to 47 s each on 16 vCPUs (AMD EPYC, Intel Xeon).", "rev-vdW-DF2 force constants of an adsorbate by finite differences in our DFT code (89 atoms): 688 s on 16 vCPUs (Intel Xeon)."]}